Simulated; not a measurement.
{"formula": "C2H12F6N6Zr", "space_group": "P-1", "property": "spin–orbit splittings at the band edges", "method": {"name": "r²SCAN with spin–orbit coupling", "program": "dft", "known_error": "In our tests on 11 semiconductors with no atom heavier than tellurium, r²SCAN's split-off energies were typically 5% under the measured ones (in Carrier and Wei, arXiv:cond-mat/0403409), while its gaps are usually too narrow, and its spin splittings have had only one test against measurement (Sakano et al., arXiv:1205.3005)."}, "notes": ["The bands, and so the gap, were made self-consistent with spin–orbit coupling, with no atom moved.", "The crystal has an inversion, which with time reversal keeps every level twofold, so no band's spins are split.", "Coordinates of k are in the reciprocal axes of the conventional cell.", "The remaining notes are on the crystal's structure and ground state.", "In a crystal of molecules, the gap in r²SCAN+rVV10 was typically 35 to 45% narrower than by G₀W₀ in our tests."], "caution": "The crystal's structure or ground state is in some doubt; see the notes after the results.", "values": {"r²SCAN_gap_without_the_coupling_eV": 5.43, "r²SCAN_gap_with_the_coupling_eV": 5.43, "valence_top_at": "zone-boundary point k = (−0.5, 0.5, 0.5)", "conduction_bottom_at": "Γ", "valence_spin_splitting_meV": 0, "valence_spin_splitting_coefficient_α_eV_Å": 0, "conduction_spin_splitting_meV": 0, "conduction_spin_splitting_coefficient_α_eV_Å": 0}, "structure": {"cell": {"a": 8.028, "b": 8.363, "c": 9.782, "alpha": 103.09, "beta": 108.13, "gamma": 118.72}, "sites": [["Zr", "2i", -0.0072, 0.3427, 0.3322], ["C", "2i", 0.2249, 0.35, 0.9236], ["C", "2i", 0.3376, 0.0413, 0.3418], ["N", "2i", 0.213, 0.9954, 0.4107], ["N", "2i", 0.1894, 0.2127, 0.9791], ["N", "2i", 0.1968, 0.4908, 0.9807], ["N", "2i", 0.2902, 0.3481, 0.8139], ["N", "2i", 0.3891, 0.9183, 0.2919], ["N", "2i", 0.4031, 0.2065, 0.3174], ["H", "2i", 0.1792, 0.0934, 0.4489], ["H", "2i", 0.1781, 0.8823, 0.4442], ["H", "2i", 0.1145, 0.2025, 0.0467], ["H", "2i", 0.1906, 0.0934, 0.9291], ["H", "2i", 0.1841, 0.5082, 0.0821], ["H", "2i", 0.2724, 0.2196, 0.7552], ["H", "2i", 0.2952, 0.4397, 0.761], ["H", "2i", 0.2503, 0.6095, 0.9535], ["H", "2i", 0.3384, 0.7923, 0.3111], ["H", "2i", 0.4841, 0.029, 0.7303], ["H", "2i", 0.4021, 0.3172, 0.3842], ["H", "2i", 0.4891, 0.7516, 0.7242], ["F", "2i", -0.0876, 0.1782, 0.107], ["F", "2i", 0.1004, 0.6445, 0.4784], ["F", "2i", 0.1961, 0.9534, 0.7026], ["F", "2i", 0.233, 0.5396, 0.2973], ["F", "2i", 0.2825, 0.6794, 0.7819], ["F", "2i", 0.2327, 0.3544, 0.4937]], "relaxed_in": "r²SCAN+rVV10", "starting_structure": "a calculated one from the Materials Project"}, "ground_state": {"method": "r²SCAN+rVV10", "program": "dft", "energy_above_hull_meV_per_atom": 0, "magnetic_order": "none"}, "notes_on_the_results": {"notes": ["Without the coupling, neither edge is a threefold level that lies clear of the other bands, so no split-off energy is given.", "The remaining notes are on the crystal's structure and ground state.", "The crystal's relaxation moved far from the starting structure."]}, "run_times": {"this_property": ["r²SCAN single point, 2 runs (54 atoms): 20 s (3×3×3 k-mesh) and 34 s (100 k-points) on 16 vCPUs (Intel Xeon).", "r²SCAN single point with band energies, 3 runs (54 atoms, 3×3×3 k-mesh): from 13 s (bands at 15 k-points) to 36 s (bands at 107 k-points) on 16 vCPUs (Intel Xeon), summing to 79 s.", "r²SCAN+SOC single point with band energies (54 atoms, 3×3×3 k-mesh, with a search for the band edges over many further k-points): 56 s on 16 vCPUs (Intel Xeon).", "Together these used 50 vCPU-minutes."]}}